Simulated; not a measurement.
{"formula": "LaFeRhP2", "space_group": "I-4m2", "property": "electric field gradients and quadrupole couplings", "method": {"name": "r²SCAN", "program": "dft", "known_error": "In our tests on 74 crystals, none a known magnet or with a U, 83 quadrupole couplings lay typically 10% from the measured ones, but small ones can be far off, and in four salts with nearly degenerate d orbitals Fe's Mössbauer splittings were mostly 1.6 to 3 times too large."}, "notes": ["The gradients are for atoms at rest. Vzz is the tensor's principal value of largest size. A coupling is the size of eQVzz/h, for the isotope's tabulated quadrupole moment Q (Stone, IAEA, INDC(NDS)-0833, 2021).", "The gradients are those of the magnetic state, whose order, uneven filling of the orbitals or slight distortion can give a site a gradient or an asymmetry that the structure's symmetry forbids. Where it makes a site's atoms differ, the largest is given. An NQR line leaves out the hyperfine field of that order, which would split it.", "The remaining notes are on the crystal's structure and ground state.", "r²SCAN puts the magnetic metals Cr, Fe and Co too low in energy beside many of their compounds, so one that has been made can seem unstable, most of all where that element is among its competing phases.", "r²SCAN can give a metal moments that are too large, or that the real one lacks, and can choose the wrong order."], "caution": "Some of these results are doubtful; see the notes after them.", "values": {"sites": {"La": {"Vzz_1e21_V_per_m2": -2.37, "asymmetry": 0.11, "Vzz_axis": "along c", "isotope": "139La", "quadrupole_coupling_size_MHz": 11.8, "highest_NQR_line_MHz": 2.53}, "Fe": {"Vzz_1e21_V_per_m2": 4.21, "asymmetry": 0.1}, "Rh": {"Vzz_1e21_V_per_m2": 3.28, "asymmetry": 0.23}, "P": {"Vzz_1e21_V_per_m2": 2.13, "asymmetry": 0.55}}}, "structure": {"cell": {"a": 3.983, "c": 10.954}, "sites": [["La", "2a", 0, 0, 0], ["Fe", "2c", 0, 0.5, 0.25], ["Rh", "2d", 0, 0.5, 0.75], ["P", "4e", 0, 0, 0.3569]], "relaxed_in": "r²SCAN", "starting_structure": "a calculated one from the Alexandria database"}, "ground_state": {"method": "r²SCAN", "program": "dft", "energy_above_hull_meV_per_atom": 46, "magnetic_order": "antiferromagnetic"}, "notes_on_the_results": {"notes": ["At Fe, Rh and P, a coarser mesh of k-points may change the gradient by up to a quarter, or by 0.04 × 10²¹ V/m² where it is small."]}, "run_times": {"this_property": ["r²SCAN single point with electric field gradients, 2 runs (10 atoms, spin-polarised): 82 s (1,152 k-points) and 2.5 min (2,376 k-points) on 16 vCPUs (AMD EPYC)."]}}